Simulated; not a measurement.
{"what": "The passage of one Au atom through graphene with a six-atom hole (one ring) whose 6 rim atoms are replaced by N.", "series": ["Metals through graphene with a six-atom hole (one ring) whose 6 rim atoms are replaced by N (the metal changes)", "Au through openings in graphene (the opening changes)"], "method": "Plane-wave PAW DFT in our DFT code, with a smooth cutoff about 510 eV, Gaussian smearing of 0.05 eV, a dipole correction and a search for lower electronic states at each minimum and top. Structures, and every value that names no other method, are from r²SCAN+rVV10 on a shifted 2×2 k-mesh, at its own lattice constant. The values of HSE06+rVV10, rev-vdW-DF2, RPBE are single points at those structures, and not their own minima or saddles. HSE06's rVV10 has our DFT code's own fitted damping. RPBE has no dispersion. Each value under energies includes the change that r²SCAN+rVV10 gave on a shifted 4×4 k-mesh. The periodic cell is neutral, with one guest, and the sheet free-standing, with no substrate, metal film or field. Energies are static, with no zero-point or thermal terms, and with collinear spin and no spin–orbit coupling.", "search": "The learned potential PET-MAD-S 1.6 proposed the structures: it dropped the atom on up to ten spots of each face (or of one, where they're alike) and put it at 16 random places in the sheet, all within 3.4 Å of the defect's middle. The minima and tops given here were then relaxed in r²SCAN+rVV10, with every atom free and the cell fixed, the tops by a climbing elastic band. The atom was also dropped into the widest channel in r²SCAN+rVV10 itself. The path is the lowest over all those hops, which may be joined through copies by symmetry. Hops that looked far lower than the highest weren't climbed. No path was tried on which the atom stays behind in place of one of the sheet's, so a lower route may exist.", "lab_check": "The barriers are unchecked, as we found no measured one for a metal's passage through a known opening. Against related measurements, mostly on supported sheets or bulk crystals, r²SCAN+rVV10 missed two of our marks. Taking a top under the free atom's energy plus 0.3 eV as passable, it gave 4 of 5 reported outcomes (3 of them inferred with DFT's help), but not the only one that was blocked, Au at bilayer silica. For K on graphene it gave a binding 46% (0.46 eV) stronger, and a height just over 7% lower, than those on graphite, against marks of 25% and 7%. It met our marks on 6 bond lengths in graphene's holes (1.2% off on average; 4 are EXAFS fits of N-doped carbon powders) and on adatoms' sites and magnetism (5 of 6 right, but not Co's site).", "known_errors": "The search can miss a lower path or minimum. A second one, with other random starts and twice the effort, moved 5 of 58 random cases' barriers by over 0.1 eV: one down by 0.4 eV (53%), and four up by 8 to 14%. Another learned potential led DFT to a barrier over 0.1 eV lower in 2 of 27 (by 4 to 5%), and to such a deeper minimum in 1 of 28 (by 7% of its binding). Cells about twice as large moved 10 barriers by 0.05 eV on average (1.5% of their mean, but 45% of the smallest), and their binding energies by up to 7%, though the cases that depend most on the k-mesh weren't among them. In 4 cases VASP, on the same structures, differed by up to 0.02 eV in the barrier (at most 8%) and up to 0.13 eV in the binding energy (29% of that one).", "definitions": "A minimum counts if the guest has pulled none of the sheet's atoms from its place and lies within 4.2 Å of the defect's axis, or else only where no other was found. A landing is the lowest such one that an atom dropped from that side relaxed into, which can lie within the sheet, or at which the proposed paths stopped at over 0.5 Å from the middle on that side, if the way from there has the same top. A barrier is the path's top over that landing, so it leaves out the energy to get away again afterwards. The binding energy is the free atom's and the empty sheet's, less that of the deepest minimum that counts, which needn't lie on the path. A height is over the sheet's middle plane, as that lies about the atom. The solid metal is fcc Au.", "empty_sheet": {"cell": "C60N6", "unstrained_lattice_constant_A": 2.455, "faces_are_alike": true, "widest_straight_channel_radius_to_the_nuclei_A": 2.84, "buckling_A": 0.01, "cell_moment_muB": {"r²SCAN+rVV10": 0.0, "HSE06+rVV10": 0.0, "rev-vdW-DF2": 0.0, "RPBE": 0.0}, "work_function_of_the_upper_face_eV": 4.77, "about": "This is the lowest form that was found from starts near the plain cut. One whose atoms have hopped to other sites could be lower.", "largest_move_as_the_opening_relaxed_A": 0.07}, "free_atom_moment_muB": {"r²SCAN+rVV10": 1.0, "HSE06+rVV10": 1.0, "rev-vdW-DF2": 1.0, "RPBE": 1.0}, "outcome": "From above the atom relaxes as far as it does from below, so no barrier was found on the way in. What holds it back is the depth of its minimum. In r²SCAN+rVV10 the opening holds the atom 2.0 eV more tightly than the perfect sheet does, so getting away costs more than passing.", "energies": {"barrier_from_above_eV": {"r²SCAN+rVV10": 0.0}, "binding_energy_eV": {"r²SCAN+rVV10": 2.47, "HSE06+rVV10": 2.22, "rev-vdW-DF2": 2.3, "RPBE": 1.52}, "deepest_minimum_over_the_solid_metal_eV": {"r²SCAN+rVV10": 1.35}, "deepest_minimum_over_an_adatom_on_the_perfect_sheet_eV": {"r²SCAN+rVV10": -1.96, "HSE06+rVV10": -1.91, "rev-vdW-DF2": -1.93, "RPBE": -1.73}}, "agreement": {"binding_energy": "The 4 functionals span 0.95 eV (38% of r²SCAN+rVV10's value), and agree on the sign."}, "landing_from_above": {"height_A": -0.0, "nearest_neighbours_A": {"N": [2.38, 2.41]}, "guest_hirshfeld_moment_muB": 0.0, "guest_bader_charge_e": 0.52, "largest_move_of_a_sheet_atom_A": 0.02, "cell_moment_muB": {"r²SCAN+rVV10": 0.0, "HSE06+rVV10": 0.0, "rev-vdW-DF2": 0.0, "RPBE": 0.0}, "work_function_of_the_upper_face_eV": 4.05}, "structures": {"about": "Cartesian positions in Å, from r²SCAN+rVV10, of the guest and of 24 of the sheet's atoms about its way.", "cell": [[14.728, 0.0, 0.0], [-7.364, 12.755, 0.0], [0.0, 0.0, 14.0]], "empty": ["C -1.16 3.50 0.00", "N 0.00 2.84 0.00", "C -1.22 4.94 0.00", "C 2.45 -2.76 0.00", "N 2.46 -1.42 0.00", "N 2.46 1.42 -0.01", "C 3.62 0.74 -0.01", "C 1.16 3.50 -0.01", "C 2.45 2.76 -0.01", "C 1.22 4.94 0.00", "C 3.62 -0.74 -0.01", "C 4.89 -1.41 -0.01", "C 4.89 1.41 -0.01", "C 3.67 3.53 -0.01", "C -3.62 0.74 0.01", "C -2.45 -2.76 0.01", "C -1.16 -3.50 0.01", "C -3.62 -0.74 0.01", "N -2.46 -1.42 0.01", "N -2.46 1.42 0.00", "C -3.66 3.53 0.00", "C -2.45 2.76 0.00", "N 0.00 -2.84 0.00", "C 1.16 -3.50 0.00"], "landing_from_above": ["Au 0.24 0.47 0.00", "C -1.17 3.50 0.00", "N 0.01 2.84 0.00", "C -1.22 4.93 0.00", "C 2.44 -2.76 -0.01", "N 2.45 -1.41 -0.01", "N 2.46 1.43 0.00", "C 3.61 0.73 0.00", "C 1.18 3.51 0.01", "C 2.45 2.78 0.01", "C 1.23 4.94 0.01", "C 3.61 -0.74 -0.01", "C 4.88 -1.41 -0.01", "C 4.88 1.41 0.01", "C 3.66 3.53 0.01", "C -3.61 0.73 0.00", "C -2.45 -2.76 0.00", "C -1.17 -3.50 0.00", "C -3.61 -0.74 -0.01", "N -2.45 -1.42 0.00", "N -2.45 1.42 0.00", "C -3.66 3.53 0.00", "C -2.45 2.76 0.00", "N 0.00 -2.83 0.00", "C 1.16 -3.50 -0.01"]}, "run_times": ["relaxation with r²SCAN+rVV10 in our DFT code (2 atoms): 4 s on 8 vCPUs (AMD EPYC).", "starting structures, relaxed by the learned potential PET-MAD-S 1.6 (66 atoms): 56 s on 4 vCPUs (AMD EPYC).", "r²SCAN+rVV10 relaxations in our DFT code, with searches for lower electronic states, 7 runs (66 to 67 atoms): 69 to 358 s each on 16 vCPUs (AMD EPYC, Intel Xeon).", "a search for resting places and paths, by the learned potential PET-MAD-S 1.6 (67 atoms): 152 s on 8 vCPUs (AMD EPYC).", "single points in our DFT code, with searches for lower electronic states, by r²SCAN+rVV10, rev-vdW-DF2, RPBE, 3 runs (1 to 67 atoms): 49 to 1,105 s each on 16 vCPUs (AMD EPYC, Intel Xeon).", "HSE06+rVV10 single point in our DFT code, started from r²SCAN+rVV10's, with searches for lower electronic states, 3 runs (1 to 67 atoms): 19 to 41 s each on one H200.", "r²SCAN+rVV10 relaxation of the solid metal in our DFT code (1 atoms): 14 s on 8 vCPUs (AMD EPYC)."]}